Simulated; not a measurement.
{"film": "amorphous In–Ga–Zn oxide (In:Ga:Zn = 10:1:1)", "defect": "an oxygen vacancy", "method": "Plane-wave PAW DFT in VASP 6.6.1, with the potentials In_d, Ga_d_GW, Zn, O and H, at 450 eV, in a periodic amorphous cell of about 72 metal atoms, made self-consistent at the one k-point (¼, ¼, ¼). Each run begins with a rough one in PBEsol, which in a charged cell gives a BRMIX warning, as it starts from neutral atoms. Every run is a single point at a structure that r²SCAN relaxed in our DFT code, in a cell that a learned potential had quenched. A defect's structure is a minimum from a search about one site. It needn't be the lowest there, nor its charge the stable one. The cell has one defect for about 100 O, and a uniform background cancels any charge. Its O are matched to the perfect film's by the least movement, which also names any vacant site, and a distance from the defect is from the nearest of that site and its H. r²SCAN and LAK are meta-GGAs, and HSE06 is a screened hybrid. A shift is a core electron's binding energy, as XPS sees it, less its element's mean in the perfect cell. An initial-state shift has no hole, and is that of the depth of r²SCAN's 1s level, for the metals too. A shift with the hole comes from the cost in total energy of taking an electron from one atom's O 1s, In 3d, Ga 2p or Zn 2p shell and out of the cell, while the valence electrons relax, without spin, and the atoms and the other core electrons are held. That cost less the 1s level's depth is set against its mean over eight O, or two atoms of that metal, drawn at random from the perfect cell, and the difference is added to the initial-state shift. A defect's cell is aligned with the perfect one on the levels of the half of the atoms that lie furthest from the defect. The atoms described are any hydroxyl's O, the nearest metal to any H on metal and, where electrons are trapped, the nearby metal or pair of metals whose spheres gain most s electrons in r²SCAN. Beside an H, those must also match the metals that hold the electrons in our DFT code. If that leaves no O or no metal, the most changed one is added, which is that within 4 Å whose 1s level the defect moves most, up or down. In, Ga and Zn count as bonded to O within 2.65, 2.35 and 2.5 Å, and to H within 2.45, 2.2 and 2.25, and H to O within 1.3.", "film's_making": "The film is modelled by 7 cubic, periodic and stoichiometric cells of 177 atoms, with no surface and no hydrogen of their own. A learned potential cooled each from a melt, at 30 K/ps from 1,900 to 700 K, at no pressure. Most compositions were cooled more slowly, but those like this one then tend to crystallise. 1 more of this film's cells was dropped for beginning to crystallise. r²SCAN relaxed the cells to zero pressure, though a cube keeps a shear stress of about 1 GPa, and aged them: it put a vacancy (neutral, and +2) or a proton at each O, or a hydride beside each metal atom, relaxed, undid that and relaxed again, and kept any form that was over 0.04 eV lower with no O–O or metal–metal bond. A wider search can still find lower ones. A sputtered or ALD film isn't made so, and its structure may differ.", "known_errors": "An initial-state shift can have the wrong sign beside a defect: in our first 450 or so defects, r²SCAN's hole added 0.4 to 1.0 eV at a hydroxyl, and took 0.3 to 1.0 eV from a metal with trapped electrons, 0.2 ± 0.1 from a hydride's metal and 0.1 ± 0.2 from an O beside a vacancy. Beside a charged defect that was alone, with no free carriers, the shifts would be roughly 0.2 eV higher for each positive charge and lower for each negative one, which can be 100% of them, and that isn't added. The few drawn atoms leave the zero of the shifts with a hole unsure by about 0.04 eV, or 8% of a shift of 0.5 eV. In five defects' cells, a cutoff of 600 eV or four k-points moved r²SCAN's shifts by at most 0.01 eV, or 2% of their mean size. Between gases, such shifts were within about 5% of those of PySCF with all electrons, though each metal had only two or three gases. No larger cell was tried, and no second code has repeated a film.", "lab_check": "Against hydroxyls' measured O 1s shifts in eight crystalline hydroxides and oxyhydroxides, r²SCAN's were 14% (0.16 eV) off on average, mostly too small, which passes our bar of 25%. LAK's and HSE06's were 12% off. In amorphous InGaZnO₄, ZnGa₂O₄ and ZnAl₂O₄, seven separations of O 1s from a metal's line, less the same in that metal's own oxide, were 92% (0.23 eV) off in r²SCAN, which misses that bar, though the sources themselves scatter by 0.1 to 0.3 eV. The shifts of metal–metal bonds in GaSe and InSe had the right sign and were 33% too small, but are too few for a test. No shift at a vacancy or a hydride was checked.", "series": "XPS shifts: oxygen vacancies in amorphous In–Ga–Zn oxide (In:Ga:Zn = 10:1:1)", "cell": {"name": "cell 6, site 133", "atoms_with_no_defect": "In60 Ga6 Zn6 O105", "side_Å": 13.31, "film's_density_g/cm³": 6.57}, "charge": "0", "metals_about_the_vacant_site_in_the_perfect_film": "In4", "atoms_within_4_Å_of_the_defect_or_described_below,_by_their_numbers_in_this_cell,_xyz_in_Å": "the vacant site: 0.00 0.00 0.00; In 25: -1.65 0.38 -0.32; In 36: 0.10 -1.85 0.66; In 8: 0.53 2.01 1.36; O 130: -0.76 1.12 -2.15; O 81: 1.11 -2.03 -1.46; In 2: 0.81 -0.37 -2.77; O 157: -1.43 2.52 0.48; O 74: 1.42 2.56 -0.42; O 164: -0.77 1.28 2.87; O 101: -0.51 -1.71 2.77; O 103: 2.14 -2.17 1.30; O 139: -3.11 -0.04 1.21; O 114: -2.94 -0.88 -1.48; O 158: 1.99 1.08 2.58; Zn 67: 2.79 -0.66 2.35; In 7: 0.61 2.89 -2.31; In 58: -2.19 -0.54 3.15", "about_this_form": ["In r²SCAN this form's highest filled level lies 0.3 to 0.7 eV under the conduction edge. "], "atoms": [{"line": "O 1s of atom 74", "is": "the most changed O within 4 Å", "neighbours_(and_how_many_O_each_metal_has)": "In at 2.06 Å (5 O), In at 2.09 Å (6 O), In at 2.09 Å (6 O)", "from_the_defect_Å": 2.95, "in_the_perfect_film": "In at 2.07 Å (6 O), In at 2.08 Å (6 O), In at 2.09 Å (6 O)", "moved_from_there_Å": 0.19, "initial-state_shift_in_r²SCAN_eV": -0.04, "of_which_the_change_from_the_perfect_film_eV": 0.23, "shift_with_the_hole_eV": {"r²SCAN": 0.01, "LAK": 0.01, "HSE06": -0.02}}, {"line": "In 3d of atom 36", "is": "a metal with a share of the trapped electrons", "neighbours": "O at 2.16, 2.21, 2.21 and 2.35 Å; nearest metal In at 3.00 Å", "from_the_defect_Å": 1.96, "in_the_perfect_film": "O at 2.09, 2.13, 2.15, 2.17 and 2.20 Å; nearest metal In at 3.32 Å", "moved_from_there_Å": 0.2, "s_electrons_gained_in_r²SCAN": 0.12, "initial-state_shift_in_r²SCAN_eV": 0.41, "of_which_the_change_from_the_perfect_film_eV": 0.22, "shift_with_the_hole_eV": {"r²SCAN": -0.19, "LAK": -0.22, "HSE06": -0.23}}, {"line": "In 3d of atom 25", "is": "a metal with a share of the trapped electrons", "neighbours": "O at 2.14, 2.15, 2.17 and 2.30 Å; nearest metal In at 3.00 Å", "from_the_defect_Å": 1.72, "in_the_perfect_film": "O at 2.11, 2.13, 2.13, 2.13 and 2.17 Å; nearest metal In at 3.17 Å", "moved_from_there_Å": 0.48, "s_electrons_gained_in_r²SCAN": 0.07, "initial-state_shift_in_r²SCAN_eV": 0.4, "of_which_the_change_from_the_perfect_film_eV": 0.4, "shift_with_the_hole_eV": {"r²SCAN": -0.13, "LAK": -0.18, "HSE06": -0.15}}], "other_atoms_within_4_Å": {"columns": "the atom (and its neighbours), its distance from the defect in Å, its initial-state shift in r²SCAN, and the change in that from the perfect film, in eV", "rows": ["In 8 (5 O, was 6 O) 2.48 0.04 0.38", "O 130 (In4) 2.54 0.31 0.20", "O 81 (In4) 2.74 0.20 0.06", "In 2 (5 O, was 6 O) 2.91 0.24 -0.16", "O 157 (In4) 2.94 0.15 0.10", "O 164 (In4) 3.24 -0.37 0.11", "O 101 (In3) 3.29 -0.27 -0.14", "O 103 (In3Zn) 3.31 0.28 -0.01", "O 139 (In4) 3.34 -0.16 -0.10", "O 114 (In3) 3.40 -0.23 -0.06", "O 158 (In2Zn2) 3.43 0.00 0.03", "Zn 67 (4 O) 3.71 0.01 0.00", "In 7 (6 O) 3.75 -0.03 0.09", "In 58 (6 O) 3.88 -0.39 -0.02"]}, "initial-state_shifts_in_r²SCAN_of_the_cell's_104_O": {"mean_change_from_the_perfect_film_of_the_10_within_4_Å_eV": 0.04, "greatest_eV": {"here": 0.87, "at_the_same_sites_in_the_perfect_film": 0.9}, "number_over_+0.8_eV": {"here": 1, "at_the_same_sites_in_the_perfect_film": 1}}, "mean_seconds_for_one_hole_on_16_vCPUs,_with_the_last_two_starting_from_r²SCAN's_orbitals": {"the start in PBEsol": 296, "r²SCAN": 471, "LAK": 641, "HSE06": 3100}, "run_times": ["r²SCAN ground state, with core levels and field gradients, in VASP, 2 runs (176 to 177 atoms): 648 to 793 s each on 16 vCPUs (AMD EPYC).", "single points with a core hole in r²SCAN, then LAK, then HSE06, in VASP, 3 runs (176 atoms): 3,828 to 4,923 s each on 16 vCPUs (AMD EPYC).", "LAK ground state, with core levels and field gradients, in VASP (176 atoms): 621 s on 16 vCPUs (AMD EPYC).", "HSE06 ground state, with core levels and field gradients, in VASP (176 atoms): 2,539 s on 16 vCPUs (Intel Xeon)."]}